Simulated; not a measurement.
{"formula": "(NH4)2RuCl6", "space_group": "Fm-3m", "property": "a calculation that gave no result", "of": {"calculation": "a Mössbauer calculation", "settings": {"element": "Ru"}}, "method": {"name": "a Mössbauer calculation, for the crystal as relaxed in r²SCAN+rVV10", "program": "dft"}, "notes": ["The remaining notes are on the crystal's structure and ground state.", "Without a U, the gap in r²SCAN+rVV10 of a compound with moments on an open d shell can be several times too narrow.", "r²SCAN+rVV10 can choose the wrong magnetic order, or give one to a crystal that really has none."], "caution": "The crystal's structure or ground state is in some doubt; see the notes after the results.", "structure": {"cell": {"a": 9.711}, "sites": [["N", "8c", 0.25, 0.25, 0.25], ["H", "32f", 0.3109, 0.3109, 0.3109], ["Ru", "4a", 0, 0, 0], ["Cl", "24e", 0.2404, 0, 0]], "relaxed_in": "r²SCAN+rVV10", "starting_structure": "a calculated one from the Open Quantum Materials Database"}, "ground_state": {"method": "r²SCAN+rVV10", "program": "dft", "energy_above_hull_meV_per_atom": 0, "magnetic_order": "ferromagnetic"}, "notes_on_the_results": {"notes": ["The electrons settled in another state when they were calculated again.", "The remaining notes are on the crystal's structure and ground state.", "A distortion to a lower symmetry strains the crystal by up to 0.5% and shifts atoms by up to 0.01 Å, which is averaged out in the structure that is given.", "The ground state leaves out spin–orbit coupling, which is strong on Ru, and can change or remove the moments, and with them the order and any gap."]}, "run_times": {"this_calculation": ["r²SCAN+rVV10 single point with electric field gradients, 2 runs (17 atoms, 6×6×6 k-mesh, spin-polarised): 17 to 18 s each on 16 vCPUs (AMD EPYC)."]}}